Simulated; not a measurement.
{"series": "Knocking Si, kicked with any ligands of its own, off bare Si(100), with buckled dimers (p(2×2)), along the normal, after a modification (12 in the cell, or 10.2 per nm²)", "what_changes": "the modifier, and with it the site", "about": "These values are gathered from the members' own records, and the series may have further members that aren't given here. A pair of members is compared in the methods that have both. The methods disagree on it if two put it in opposite orders, each by more than any stated margin, and it's otherwise too close to tell if one is within that margin. Signs are counted likewise. A percentage is null where the mean size is within the margin. Agreement between methods doesn't show that they're right.", "quantities": [{"quantity": "the least kick that takes it off, in eV", "methods_and_checks": ["Molecular dynamics in r²SCAN in VASP, on few k-points, with each threshold found to within 3%. Where surfaces are compared, each has one site, chosen for its few bonds to the host, and beside a foreign atom if any is. It needn't be the easiest site. A group's atoms all get the same velocity, and the threshold for a recoil of just one of them could be quite different. A sample was searched again in other functionals. Three thresholds in r²SCAN were checked against electron-beam damage. A threshold's largest part is the energy to free an atom, which was checked by 24 elements' cohesive energies, without zero-point or spin–orbit terms. In r²SCAN those are a mean of 0.36 eV (6%) off, and the differences between elements 0.51 eV (25%), of which 94% have the right sign. The three thresholds meet the marks that were set beforehand, but those differences miss theirs, of 20%, so a comparison between elemental solids is rough."], "members": [{"member": "added Br: SiBr₃ from atom 64, with 1 bond to Si", "r²SCAN": 2.55}, {"member": "added Cl: SiCl₃ from atom 68, with 1 bond to Si", "r²SCAN": 3.23}, {"member": "added F: SiF₂ from atom 50, with 2 bonds to Si", "note": "Its own record lists doubts.", "r²SCAN": 5.15}, {"member": "added H: SiH₂ from atom 64, with 2 bonds to Si", "r²SCAN": 6.41}]}, {"quantity": "the frozen removal energy, in eV", "methods_and_checks": ["In VASP, on few k-points. The energy to take the kicked atoms far away with every atom frozen, theirs and the slab's, as single points on the r²SCAN structure. The slab and the free atoms are each neutral, and each the lowest that a few starting spins led to. The other methods start from r²SCAN's electronic states, and only rVV10 has long-range dispersion. Nothing relaxes, so it's more than a desorption energy. It can't be measured."], "members": [{"member": "added Br: SiBr₃ from atom 64, with 1 bond to Si", "r²SCAN": 2.31, "r²SCAN+rVV10": 2.74, "PBEsol": 2.44, "RPBE": 1.52, "HSE06": 2.17}, {"member": "added Cl: SiCl₃ from atom 68, with 1 bond to Si", "r²SCAN": 2.59, "r²SCAN+rVV10": 2.94, "PBEsol": 2.67, "RPBE": 1.94, "HSE06": 2.49}, {"member": "added F: SiF₂ from atom 50, with 2 bonds to Si", "note": "Its own record lists doubts.", "r²SCAN": 3.45, "r²SCAN+rVV10": 3.7, "PBEsol": 3.25, "RPBE": 2.56, "HSE06": 3.34}, {"member": "added H: SiH₂ from atom 64, with 2 bonds to Si", "r²SCAN": 5.11, "r²SCAN+rVV10": 5.3, "PBEsol": 5.09, "RPBE": 4.39, "HSE06": 5.07}], "agreement": {"margin": 0.1, "all methods": {"on_each_member's_sign": {"agree": 4, "disagree": 0}, "on_each_pair's_order": {"agree": 6, "disagree": 0}}, "r²SCAN+rVV10 against r²SCAN": {"on_each_member's_sign": {"agree": 4, "disagree": 0}, "on_each_pair's_order": {"agree": 6, "disagree": 0}, "mean_difference": 0.305, "mean_absolute_difference_as_percent_of_the_mean_size": 9.1, "mean_absolute_difference_in_changes_between_members_as_percent_of_their_mean_size": 8.9}, "PBEsol against r²SCAN": {"on_each_member's_sign": {"agree": 4, "disagree": 0}, "on_each_pair's_order": {"agree": 6, "disagree": 0}, "mean_difference": -0.0025, "mean_absolute_difference_as_percent_of_the_mean_size": 3.2, "mean_absolute_difference_in_changes_between_members_as_percent_of_their_mean_size": 11.8}, "RPBE against r²SCAN": {"on_each_member's_sign": {"agree": 4, "disagree": 0}, "on_each_pair's_order": {"agree": 6, "disagree": 0}, "mean_difference": -0.763, "mean_absolute_difference_as_percent_of_the_mean_size": 22.7, "mean_absolute_difference_in_changes_between_members_as_percent_of_their_mean_size": 8.5}, "HSE06 against r²SCAN": {"on_each_member's_sign": {"agree": 4, "disagree": 0}, "on_each_pair's_order": {"agree": 6, "disagree": 0}, "mean_difference": -0.0975, "mean_absolute_difference_as_percent_of_the_mean_size": 2.9, "mean_absolute_difference_in_changes_between_members_as_percent_of_their_mean_size": 3.3}}}]}